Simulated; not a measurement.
{"title": "F• breaking the Ge–Si dimer bond of (*Si)₂(*SiF)GeF, from the Ge side, on Si(100)-(2×1), with one F on each dimer atom", "sort": "a radical's attack on a dimer bond", "process": "chemical etching, by neutral molecules or atoms in a vacuum, with no ions, light or solvent", "equation": "(*Si)₂(*SiF)GeF + F(g) → (*Si)₂GeF₂ + *SiF•", "notation": "A star marks an atom that is bound to the rest of the solid, a dot a dangling bond, and (g) one molecule or atom in the gas.", "surface": "Si(100)-(2×1), with one F on each dimer atom. Ge took the place of the reacting Si atom.", "molecules": ["F, fluorine atom"], "series": [{"series": "A radical breaks one of a surface atom's bonds (the etchant: F; the surface: Si(100)-(2×1), with one F on each dimer atom; the site: 1; the atom's end groups: F; the atom's bonds to the solid: 3; the atom that the radical attacks: the reacting one; the reacting element: Ge; the kind of bond: one to the solid)", "what_changes": "the bond", "here": "to *SiF (a dimer bond)"}, {"series": "A radical breaks one of a surface atom's bonds (the etchant: F; the surface: Si(100)-(2×1), with one F on each dimer atom; the site: 1; the bond: to *SiF (a dimer bond); the atom's end groups: F; the atom's bonds to the solid: 3; the atom that the radical attacks: the reacting one)", "what_changes": "the reacting element", "here": "Ge"}, {"series": "A radical breaks one of a surface atom's bonds (the etchant: F; the surface: Si(100)-(2×1), with one F on each dimer atom; the site: 1; the atom's end groups at first: F; the atom that the radical attacks: the reacting one; the reacting element: Ge; the kind of bond: one to the solid; the earlier steps' gas: F₂)", "what_changes": "the number of earlier steps on that atom, and where an atom has unlike bonds the one that breaks", "here": "0, (*Si)₂(*SiF)GeF, bond to *SiF (a dimer bond)"}, {"series": "A radical breaks one of a surface atom's bonds (the etchant: X; the surface: Si(100)-(2×1), with one X on each dimer atom; the site: 1; the bond: to *SiX (a dimer bond); the atom's end groups: X; the atom's bonds to the solid: 3; the atom that the radical attacks: the reacting one; the reacting element: Ge)", "what_changes": "the halogen X", "here": "F"}], "method": {"slab": "The slab was cut from the bulk crystal, with 7 atomic layers and an H-capped back. The lowest 2 layers and their H are held. For this record DFT relaxed all but the 32 held atoms of the slab's 80 (GeSi₅₅H₁₆F₈), in a periodic cell of 10.87 by 10.87 Å at 90° (1.18 nm²) that is 25 Å high.", "dft": "Plane-wave PAW DFT, with a cutoff of 570 eV (around which the plane waves fade out), a 2×2 mesh of k-points shifted from Γ by 0.5 and 0.5 of a step, Gaussian smearing of 0.01 eV and a dipole correction. Each gas is one molecule in a box, at the same cutoff. Structures were converged on r²SCAN+rVV10's own forces, to 0.03 eV/Å unless a doubt says otherwise, by our optimiser, in which a learned potential only chooses the next point. Each energy is then a single point with a search for lower electronic states, magnetic ones included. The values in HSE06-D3(BJ), rev-vdW-DF2 and RPBE are such single points on r²SCAN+rVV10's structures, and not those methods' own minima or saddles. RPBE has no dispersion term, so can put a state that dispersion binds, as it does a large adsorbed molecule, far too high.", "search": "Paths were searched with the potential PET-MAD (PET-MAD-S 1.6, learned from r²SCAN without spin), with D3(BJ) added. From 1 choice of reacting atoms it relaxed 97 poses with the bonds half made, tried to climb from 7 of them to saddles, and drove the bonds from 26 other starts, and found 19 paths, repeats included. The lowest paths, if any, were then tried in DFT. A lower path, or another reaction altogether, may exist. Any barrier between the gas and the path's start wasn't searched for in DFT. Beside those counts, a second search from 24 new starts, with another learned potential, offered DFT no further path. Paths that begin after some other reaction were refused. The lowest product was also sought by a second search, from new starts. Products with no other broken bond were also sought from every side of the bond. The searches for paths gave DFT none of this step. In a further try DFT led the etchant to the bond along 5 open lines, which PET-MAD had helped to choose. On a line, one of the etchant's atoms was held near points 0.2 Å apart while the rest relaxed roughly, and was then let go. Saddles were sought freely from the humps of any line that ended as asked. Of 5 starts, 1 gave the step's new bonds with no other change, and 4 took the etchant to another atom or bond. The path that is given came from that try.", "clusters": "A value “on a cluster” is the slab's in HSE06-D3(BJ), plus the named method's less HSE06-D3(BJ)'s on H12F3GeSi8, which is cut from each structure around the reacting atoms, with H on its 12 cut bonds. A gas is its own cluster. Those runs are the DFT code's, all-electron and scalar-relativistic, with the functionals in x2c-TZVPPall with added diffuse functions, and with no counterpoise correction. Whatever the cluster leaves out, such as most of a molecule's binding by dispersion, stays the hybrid's. As a test of the cut, the change from r²SCAN+rVV10 to HSE06-D3(BJ) in the reaction energy differs by 0.04 eV between cluster and slab, or 1% of that value.", "zero_point_terms": "They are harmonic, from the vibrations of 9 atoms at and around the reacting bonds, with all the others held.", "warnings": "The optimiser's points go through the program's interface for dynamics, which can warn of a trajectory's energy whenever the search jumps to an unrelated structure. A real change of electronic state at a given structure shows against its single point, and is then listed as a doubt."}, "known_errors": ["For five abstractions of H from silanes and germane by H or Br atoms in the gas, whose measured activation energies are 0.03 to 0.22 eV, r²SCAN+rVV10 and HSE06-D3(BJ) gave no barrier, and CCSD(T) on r²SCAN+rVV10's paths was 67% too low, so all missed our mark. The highest step of one atom's removal didn't predict the measured activation energies of eight whole etches of Si and SiO₂, and missed our mark. Three of those, all by halogens or their atoms, had a stage for which no path to a stable product was found, and the other five were off by 0.8 eV on average (about 80%).", "In a random 44 steps with a whole barrier, a harder search from another seed moved that by a mean 0.04 eV (3%), and lowered no highest saddle by over 0.05 eV, but in two it found only a barrier 0.3 or 0.5 eV (5 or 48%) higher. Of eight with a partial or stray path, it lowered one by 1.05 eV (75% of those barriers' mean). Of 11 with no barrier, it gave a saddle in one. ", "Energies are electronic ones, extrapolated to no smearing, with no zero-point, thermal or entropy terms and no spin–orbit coupling. They hold for this slab and coverage, and the slab's size wasn't varied for this case."], "doubts": ["Semilocal DFT spreads an unpaired electron too widely, which usually lowers a radical's barriers, and can remove them."], "reacting_bonds": {"mechanism_searched": "The radical binds to the reacting Ge atom, and the bond parts. An attack on the bond's other atom is another step.", "site_and_mechanism": "directly", "bonds_to_form": ["Ge49–F81"], "bonds_to_break": ["Ge49–Si52"]}, "outcome": "No barrier was found along this path. DFT followed it to the reacted state. It starts 0.14 eV below the reactants apart, with the gas's nearest atom 2.9 Å from one of the surface's. The etchant was led in along one line, and was let go 2.2 Å from the atom at which it was aimed. From any point to a later one the energy rose by no more than 0.01 eV. A free etchant may well be drawn to another atom first.", "values": [{"quantity": "barrier from the path's start to its end", "definition": "No saddle was found, in r²SCAN+rVV10. The other methods didn't test that.", "eV": {"r²SCAN+rVV10": 0.0}}, {"quantity": "reaction energy", "definition": "The energy of the path's end less that of the reactants apart. It's negative where the step releases energy. The product is the minimum in which this path ends, and may not be the lowest.", "eV": {"r²SCAN+rVV10": -3.23, "HSE06-D3(BJ)": -3.0, "rev-vdW-DF2": -3.34, "RPBE": -2.8, "ωB97M-V on a cluster": -3.06}, "agreement": "The slab's 3 methods with dispersion agree on the sign, and span 0.34 eV, or 11% of r²SCAN+rVV10's value. RPBE, without dispersion, has the same sign as r²SCAN+rVV10.", "zero_point_term_to_add_eV": {"r²SCAN+rVV10": 0.04}}], "notes": ["A separate search over sites and conformers found no product of this equation alone that lies more than 0.05 eV below this path's."], "states": {"about": "All of these are r²SCAN+rVV10's, unless a key names another method. An atom's number is its place in the cell, and a bonded neighbour is any atom within about 1.3 times the sum of the covalent radii, which at a saddle can be a mere contact. Energies count from the surface before the step, with any arriving gas far away. Bader's charges are left out where their basins were doubtful, and on a slab with covalent bonds between like atoms, where their signs can mislead. Löwdin's are on another scale, and are too positive by the electrons that their orbitals miss, as their mean shows. Atoms' moments are Hirshfeld's. A slab's gap and edges are those of the whole thin slab at its k-points, surface states and underside included, so they aren't the material's own. Those points omit Γ, so they can overstate even the slab's gap, and serve only to compare states. The dipole is the whole cell's, and is positive where its positive end is on top.", "in_order": [{"state": "the surface before the step", "is": "a minimum", "lengths_Å": {"Ge49–Si52": 2.46}, "bonded_neighbours_Å": {"Ge49": "F73 1.75, Si48 2.39, Si41 2.39, Si52 2.46", "Si52": "F76 1.60, Si43 2.35, Si44 2.35, Ge49 2.46"}, "loewdin_charges_e": {"Ge49": 0.53, "Si52": 0.73, "mean of all atoms": 0.04}, "gap_eV": {"r²SCAN+rVV10": 1.43, "HSE06-D3(BJ)": 1.88}, "band_edges_from_the_vacuum_eV": {"r²SCAN+rVV10": {"highest_filled": -6.86, "lowest_empty": -5.43}, "HSE06-D3(BJ)": {"highest_filled": -7.23, "lowest_empty": -5.35}}, "dipole_e_Å": -1.1}, {"state": "the arriving gas", "is": "an atom of F", "bonded_neighbours_Å": {"F81": "none"}, "loewdin_charges_e": {"F81": 0.0, "mean of all atoms": 0.0}, "moments_muB": {"molecule": 1.0, "F81": 1.0}}, {"state": "the path's start", "is": "no minimum, but the outer end of the line along which the etchant was led", "energy_eV": -0.14, "lengths_Å": {"Ge49–F81": 4.56, "Ge49–Si52": 2.46}}, {"state": "the path's end", "is": "a minimum", "energy_eV": -3.23, "lengths_Å": {"Ge49–F81": 1.76, "Ge49–Si52": 3.48}, "bonded_neighbours_Å": {"Ge49": "F73 1.74, F81 1.76, Si41 2.38, Si48 2.38", "Si52": "F76 1.59, Si44 2.33, Si43 2.33", "F81": "Ge49 1.76"}, "loewdin_charges_e": {"Ge49": 1.01, "Si52": 0.72, "F81": -0.49, "mean of all atoms": 0.04}, "moments_muB": {"cell": 1.0, "Si52": 0.49}, "gap_eV": {"r²SCAN+rVV10": 1.12, "HSE06-D3(BJ)": 1.53}, "dipole_e_Å": -1.11}]}, "structures": {"about": "Positions in Å of the reacting groups and the atoms that hold them, with the vacuum along +z. The minima and saddles are r²SCAN+rVV10's. The slab is periodic in its plane, so two bonded atoms may be printed a cell apart.", "the path's start": "Si41 4.16 6.78 13.72; Si43 4.02 1.41 13.73; Si44 6.75 4.14 13.73; Si48 1.37 4.00 13.72; Ge49 3.23 4.92 14.92; Si52 4.97 3.18 14.95; F73 2.78 5.35 16.54; F76 5.38 2.78 16.44; F81 2.17 7.31 18.66", "the path's end": "Si41 4.19 6.82 13.70; Si43 4.01 1.38 13.72; Si44 6.78 4.14 13.72; Si48 1.34 3.96 13.70; Ge49 2.69 5.47 14.95; Si52 5.15 3.01 14.93; F73 3.31 4.85 16.46; F76 5.63 2.52 16.37; F81 1.51 6.64 15.54"}, "run_times": ["r²SCAN+rVV10 relaxation, with the learned potential PET-MAD choosing the steps, 8 runs (80 to 81 atoms): 29 to 1,678 s each on 16 vCPUs (AMD EPYC, Intel Xeon).", "r²SCAN+rVV10 single point, with a search for lower electronic states, 10 runs (80 to 81 atoms): 47 to 664 s each on 16 vCPUs (AMD EPYC, Intel Xeon).", "search for the step's paths with the learned potential PET-MAD and D3(BJ), 2 runs (81 atoms): 769 to 3,829 s each on 16 vCPUs (AMD EPYC).", "starts for a second search with the learned potential PET-MAD and D3(BJ), 2 runs (81 atoms): 67 to 252 s each on 8 vCPUs (AMD EPYC).", "searches for saddles and their ends with a learned potential, and not DFT, 2 runs (81 atoms): 51 to 55 s each on one shared H100.", "r²SCAN+rVV10 relaxation of a molecule in the DFT code, with the learned potential PET-MAD choosing the steps (1 atoms): 19 s on 8 vCPUs (AMD EPYC).", "r²SCAN+rVV10 single point of a molecule in the DFT code, with a search for lower electronic states (1 atoms): 22 s on 8 vCPUs (AMD EPYC).", "r²SCAN+rVV10 search for saddles and their ends in the DFT code, with the learned potential PET-MAD choosing the steps, 2 runs (81 atoms): 5,123 to 10,432 s each on 16 vCPUs (AMD EPYC, Intel Xeon).", "search for the lowest product with the learned potential PET-MAD and D3(BJ), 2 runs (81 atoms): 127 to 141 s each on 16 vCPUs (AMD EPYC, Intel Xeon).", "single points on a second search's paths with the learned potential PET-MAD and D3(BJ) (81 atoms): 29 s on 4 vCPUs (Intel Xeon).", "rev-vdW-DF2 single point of a molecule in the DFT code, with a search for lower electronic states (1 atoms): 17 s on 8 vCPUs (AMD EPYC).", "RPBE single point of a molecule in the DFT code, with a search for lower electronic states (1 atoms): 8 s on 8 vCPUs (AMD EPYC).", "HSE06-D3(BJ) single point of a molecule in the DFT code, with a search for lower electronic states (1 atoms): 10 s on 8 vCPUs (AMD EPYC).", "rev-vdW-DF2 single point, with a search for lower electronic states, 3 runs (80 to 81 atoms): 36 to 268 s each on 16 vCPUs (AMD EPYC, Intel Xeon).", "RPBE single point, with a search for lower electronic states, 3 runs (80 to 81 atoms): 35 to 150 s each on 16 vCPUs (AMD EPYC, Intel Xeon).", "HSE06-D3(BJ) single point, with a search for lower electronic states (80 atoms): 17 s on one H100.", "HSE06-D3(BJ) single point, with a search for lower electronic states, 2 runs (81 atoms): 350 to 367 s each on 16 vCPUs (AMD EPYC, Intel Xeon).", "r²SCAN+rVV10 force constants by finite differences in the DFT code, 4 runs (80 to 81 atoms): 564 to 985 s each on 16 vCPUs (AMD EPYC, Intel Xeon).", "r²SCAN+rVV10 force constants by finite differences in the DFT code (1 atoms): 24 s on 8 vCPUs (AMD EPYC).", "search for open lines to the bond with the learned potential PET-MAD and D3(BJ) (81 atoms): 722 s on 16 vCPUs (AMD EPYC).", "r²SCAN+rVV10 search for a direct attack in the DFT code, with the learned potential PET-MAD choosing the steps, 5 runs (81 atoms): 2,019 to 5,299 s each on 16 vCPUs (AMD EPYC, Intel Xeon).", "first guesses at the step's saddles with the learned potential PET-MAD and D3(BJ) (81 atoms): 155 s on 16 vCPUs (AMD EPYC).", "relaxations with a learned potential, and not DFT (81 atoms): 10 s on one shared H100.", "checks of the proposed structures with the learned potential PET-MAD and D3(BJ) (81 atoms): 15 s on 8 vCPUs (AMD EPYC).", "search for an intact product with the learned potential PET-MAD and D3(BJ) (81 atoms): 502 s on 16 vCPUs (AMD EPYC).", "single points of a molecule or a capped cluster in HSE06-D3(BJ), ωB97M-V, r²SCAN+rVV10, in a triple-zeta basis, in the DFT code, 3 runs (1 to 24 atoms): 3 to 172 s each on 8 vCPUs (AMD EPYC, Intel Xeon)."]}